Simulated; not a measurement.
{"formula": "Ti", "space_group": "R-3m", "property": "Bader charges", "method": {"name": "r²SCAN, with Bader's analysis of an all-electron density by linearised augmented plane waves (LAPW), on the structure that was relaxed by PAW", "program": "The DFT code, after a first analysis in the DFT code", "known_error": "LAPW is used since a first analysis by PAW showed a very flat density between the atoms. There a small change of the density can create, remove or multiply the electrons outside the atoms, and the DFT code warns that even a small error or strain can change an atom's charge by over 1 e. We give no figure for LAPW's own error, and these values are for one functional, one volume and one k-mesh, and for its default basis. A larger basis can still change or remove a faint maximum."}, "notes": ["Sites are numbered by element in the order of the structure's list, and are given only where an element's atoms differ by 0.05 e or more.", "A Bader charge is not an oxidation state: in a salt it's usually smaller, and in an alloy it also counts how the atoms share the space.", "Our own script averages the atoms' charges, and gives any maximum of the density on a bond between two like atoms of a non-metal or metalloid to those atoms.", "Electrons between the atoms, as in an electride, count as an atom's unless the density has a maximum there."], "caution": "The crystal's structure or ground state is in some doubt; see the notes after the results.", "structure": {"cell": {"a": 2.927, "c": 21.057}, "sites": [["Ti", "3a", 0, 0, 0], ["Ti", "6c", 0, 0, 0.2229]], "relaxed_in": "r²SCAN", "starting_structure": "a calculated one from the Open Quantum Materials Database"}, "values": {"mean_charges_e": {"Ti": 0.07}, "charges_of_unlike_sites_e": {"Ti1": 0.28, "Ti2": -0.04}, "mean_basin_volumes_Å3": {"Ti": 17.0}, "electrons_outside_the_atoms_per_formula_unit": 0.07}, "ground_state": {"method": "r²SCAN", "program": "dft", "energy_above_hull_meV_per_atom": 49, "magnetic_order": "none"}, "notes_on_the_results": {"notes": ["The density has maxima away from the nuclei, whose 0.07 electrons per formula unit belong to no atom.", "Those maxima are faint: on the way to a nearby nucleus the density falls by at most 0.027%. The charges of a formula unit's atoms add up to the electrons outside the atoms, and so depend on them too.", "A run by PAW on the same build, with a cutoff of 700 eV, has 0.06 electrons per formula unit outside the atoms, and the same charges within 0.01 e.", "The remaining notes are on the crystal's structure and ground state.", "The crystal lies 49 meV per atom above another structure of this formula, one from the Materials Project in space group P6/mmm."]}, "run_times": {"this_property": ["r²SCAN single point with Bader charges (3 atoms, 5,488 k-points): 16 s on 4 vCPUs (AMD EPYC).", "r²SCAN all-electron LAPW single point with Bader charges (3 atoms, 5,488 k-points): 55 s on 4 vCPUs (Intel Xeon).", "r²SCAN single point with Bader charges (3 atoms, 5,488 k-points, 700 eV cutoff): 22 s on 4 vCPUs (Intel Xeon).", "Together these used 6.2 vCPU-minutes."]}}